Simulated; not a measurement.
{"step": "SiCl2CH2CHCH2* → CH2CHCH2* + SiCl2*", "face": "δ-Ni₂Si(100)", "about": "Part of a network of reactions for the thermal atomic layer deposition of Ni2Si on itself. The slab was cut from the crystal at rev-vdW-DF2's lattice (a = 5.016, b = 3.715, c = 7.040 Å), and is 6.9 Å thick, with its lowest 44% of atoms held and Ni outermost. In rev-vdW-DF2 it had the lowest surface energy, by only 1 to 3%, of 57 endings of 9 low-index faces that aren't polar, each in its smallest cell, at chemical potentials midway between those of the film's equilibria with its two neighbouring solids. In rev-vdW-DF2's tests of this slab with Cl, CO and an adatom, a finer k-mesh than the energies' moved an energy of adsorption by up to 0.007 eV (0.5%), a wider cell (where the site was the same) by 0.009 eV (0.7%), and more held layers by 0.07 eV (5.0%), where the percentages are of those energies' mean size. The film is taken to be this form of the crystal, though it may grow in another, or be amorphous.", "method": "Plane-wave PAW DFT in our DFT code. rev-vdW-DF2 made the structures and vibrations, from starts that learned potentials proposed, and r²SCAN+rVV10, optB88-vdW and RPBE are single points on those structures. optB88-vdW is close kin to rev-vdW-DF2, so their agreement shows little, and RPBE has no dispersion, so it binds large fragments too weakly. A star marks what is adsorbed. Each fragment is alone in its cell on a clean face, where a film that grows is crowded and rough. Energies are electronic, with no zero-point energy unless they say so. The slab is Ni48Si24, with its lowest 32 atoms held, in a cell of 1.05 nm² by 22.5 Å, with a dipole correction. Its k-mesh is 2×2 shifted for structures and 3×3 for energies, which are extrapolated from a Gaussian smearing of 0.2 eV. Each energy had a search for lower electronic states. rev-vdW-DF2's also tested for a magnet, and the other methods have spin only where it found one. Wavenumbers are with the slab held still, so by the reduced mass the stretch of a bond to one of its atoms is too low, by up to about half where that atom is much the lighter. Reactants and products are each at their lowest found, and apart, from runs that aren't among those timed here. Atoms count as bonded within 1.22 times the sum of their covalent radii plus 0.1 Å, and hollows of different stacking aren't told apart.", "search": "The learned potential PET-MAD began 18 scans and 40 guesses with the bonds half made, and refined the lowest, which it also tried at 24 other places. Another learned potential climbed from 32 copies of the lowest tops. DFT tried 1 of the lowest paths, and a lower one may exist. Moves between sites and conformers are taken to be faster than the step. One calculator jumped between all these structures, which is the likely cause of any warning on its trajectory's energy.", "known_errors": ["Against 15 barriers of small molecules on Ru, Rh, Ir and NiAl, derived from measurements (three are those of functionals that match molecular beams, one of them RPBE), the mean absolute error was 0.41 eV (46% of the mean size) in rev-vdW-DF2, 0.50 (55%) in r²SCAN+rVV10, 0.35 (39%) in optB88-vdW and 0.16 (18%) in RPBE. On average rev-vdW-DF2 put the 7 from the gas 0.56 eV (77%) too low, the 5 splittings on the surface 0.29 eV (31%) too low and the 3 recombinations 0.28 eV (22%) too high. In rev-vdW-DF2, 29 differences between them of over 0.2 eV (0.87 on average) were 58% off, and 86% had the right sign. So rev-vdW-DF2 missed our pass mark (0.2 eV and 25%, with differences under 50% off and 85% right in sign). RPBE met it. Trends between faces are barely tested. No measured case had a halogen, a precursor or a large ligand, or was on Mo or a silicide.", "A random 162 steps were searched again on PET-MAD alone, about three times as hard and from another seed. In rev-vdW-DF2 its top was over 0.1 eV lower (about 14% of a typical barrier) in 24, and that much higher in 11. Only 10 of the lower ones were converged saddles that lead to the products, and those were at most 0.5 eV lower.", "As a test of the program alone, VASP made r²SCAN+rVV10 single points on the same structures for 1099 steps of smaller fragments without spin. Its barriers differed from our DFT code's by a mean 0.004 eV (0.6% of their mean size), and by at most 0.03."], "outcome": "The top is a saddle that was converged on DFT's forces, with a negative curvature along its mode. DFT relaxations from its two sides gave the structures before and after it. Those could stop at 0.05 eV/Å, so either may be a shelf and no true minimum.", "top_above_the_reactants_eV": {"rev-vdW-DF2": 0.93, "r²SCAN+rVV10": 1.04, "optB88-vdW": 0.97, "RPBE": 1.02, "range": "0.11 eV, 11% of their mean size (0.11 eV without RPBE)"}, "reaction_energy_eV": {"rev-vdW-DF2": 0.3, "r²SCAN+rVV10": 0.3, "optB88-vdW": 0.4, "RPBE": 0.29, "range": "0.11 eV, 34% of their mean size (0.10 eV without RPBE)", "signs": "agree"}, "rates": {"about": "By transition-state theory, at kT/h over the highest in free energy of the top and the two sides, with no tunnelling, diffusion or count of equivalent paths. Where two fragments meet, a constant is per site, and is to be multiplied by both coverages. The adsorbate's atoms vibrate harmonically on a rigid slab, with imaginary modes and those under 50 cm⁻¹ raised to that, which understates the entropy of what is loosely bound.", "°C": [200, 300, 400], "forward": {"rev-vdW-DF2_zero_point_change_to_the_top_eV": -0.04, "rev-vdW-DF2_prefactor_over_the_top_at_300_°C_per_s": "2.2e+12", "log10_rate_constant_per_s": {"rev-vdW-DF2": [2.8, 4.5, 5.7], "r²SCAN+rVV10": [1.7, 3.5, 4.9], "optB88-vdW": [2.4, 4.2, 5.4], "RPBE": [1.8, 3.7, 5.0], "range": [1.1, 1.0, 0.8], "range_without_RPBE": [1.1, 1.0, 0.8]}}, "backward": {"rev-vdW-DF2_zero_point_change_to_the_top_eV": 0.0, "rev-vdW-DF2_prefactor_over_the_top_at_300_°C_per_s": "3.4e+11", "log10_rate_constant_per_s": {"rev-vdW-DF2": [4.9, 6.0, 6.8], "r²SCAN+rVV10": [3.7, 5.0, 6.0], "optB88-vdW": [5.4, 6.5, 7.2], "RPBE": [3.7, 5.1, 6.0], "range": [1.7, 1.5, 1.2], "range_without_RPBE": [1.7, 1.5, 1.2]}}}, "in_rev-vdW-DF2": {"apart": {"SiCl2CH2CHCH2*": "C to 1 Ni (×2); Si to 2 Ni; Cl to 1 Ni", "CH2CHCH2*": "C to 1 Ni (×3)", "SiCl2*": "Si to 3 Ni; Cl to 1 Ni"}, "along_the_path": {"before": {"eV_against_the_top_on_the_structures_mesh": -0.89, "parting_C6–Si9_Å": 1.9, "bonded": "C to 1 Ni (×2); Si to 2 Ni; Cl to 1 Ni"}, "top": {"eV_against_the_top_on_the_structures_mesh": 0.0, "parting_C6–Si9_Å": 2.12, "bonded": "C to 1 Ni (×3); Si to 2 Ni and 1 Si; Cl to 1 Ni"}, "after": {"eV_against_the_top_on_the_structures_mesh": -0.13, "parting_C6–Si9_Å": 2.83, "bonded": "C to 1 Ni (×3); Si to 2 Ni and 1 Si; Cl to 1 Ni"}}, "at_the_top": {"bonds_to_the_slab_Å": {"C1–Ni(s)": [2.05], "C4–Ni(s)": [2.08], "C6–Ni(s)": [2.2], "Si9–Ni(s)": [2.27, 2.37], "Si9–Si(s)": [2.69], "Cl11–Ni(s)": [2.35]}, "own_bonds_Å": {"C1–C4": 1.4, "C4–C6": 1.5, "C6–Si9": 2.12, "Si9–Cl10": 2.11, "Si9–Cl11": 2.25}, "bader_charge_e": -0.18, "bader_charges_e": {"C1": -0.13, "C4": -0.1, "C6": -0.49, "Si9": 1.67, "Cl10": -0.73, "Cl11": -0.65}, "work_function_eV": {"clean": 4.95, "with_it": 4.72}, "d_band_centre_of_the_bonded_atoms_when_clean_eV": -1.48, "largest_move_of_a_slab_atom_Å": 0.66, "wavenumbers_cm-1": "46i 61 85 111 129 157 165 204 220 253 299 321 354 415 459 506 582 715 881 885 903 1016 1078 1154 1238 1362 1369 1471 2918 2959 3003 3044 3135", "structure_Å": "C1 0.00 0.00 2.04; H2 0.64 -0.85 2.29; H3 -1.06 -0.11 2.27; C4 0.52 1.30 1.92; H5 -0.20 2.12 2.00; C6 1.94 1.74 2.07; H7 2.38 1.39 3.02; H8 2.02 2.84 2.12; Si9 3.64 0.79 1.22; Cl10 5.01 1.66 2.58; Cl11 3.19 -1.16 2.24; Ni(s) 0.25 0.42 0.06; Ni(s) 2.19 2.14 -0.08; Si(s) 2.41 0.04 -1.06; Ni(s) 4.64 -0.17 -0.58; Ni(s) 2.93 -2.04 0.07"}}, "run_times": ["a search for a fragment's poses with the learned potential PET-MAD (83 atoms): 800 s on 16 vCPUs (AMD EPYC).", "a search for a step's saddles with the learned potential PET-MAD (83 atoms): 1,238 s on 16 vCPUs (AMD EPYC).", "rev-vdW-DF2 search for a saddle and its ends in our DFT code, with the learned potential PET-MAD choosing the steps (83 atoms): 308 s on 16 vCPUs (AMD EPYC).", "rev-vdW-DF2 relaxation of a slab in our DFT code (72 atoms): 23 s on 16 vCPUs (AMD EPYC).", "rev-vdW-DF2 single point on a slab in our DFT code, with a search for lower electronic states, 3 runs (72 to 83 atoms): 21 to 228 s each on 16 vCPUs (AMD EPYC).", "r²SCAN+rVV10 single point on a slab in our DFT code, with a search for lower electronic states, 2 runs (72 to 83 atoms): 89 to 108 s each on 16 vCPUs (AMD EPYC).", "optB88-vdW single point on a slab in our DFT code, with a search for lower electronic states, 2 runs (72 to 83 atoms): 32 to 114 s each on 16 vCPUs (AMD EPYC, Intel Xeon).", "RPBE single point on a slab in our DFT code, with a search for lower electronic states, 2 runs (72 to 83 atoms): 26 to 51 s each on 16 vCPUs (AMD EPYC, Intel Xeon).", "searches for saddles and their ends with a learned potential, and not DFT (83 atoms): 40 s on one shared H100.", "rev-vdW-DF2 force constants of an adsorbate by finite differences in our DFT code, 2 runs (83 atoms): 405 to 458 s each on 16 vCPUs (AMD EPYC)."]}